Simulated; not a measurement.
{"formula": "TlPaF6", "space_group": "R-3m", "property": "orbital make-up of the electronic states", "method": {"name": "r²SCAN, with Löwdin's projections of the states", "program": "our DFT code", "known_error": "In our tests on 61 crystals, our DFT code and VASP agreed within 0.05 eV on a centre and 1 point on a share nine times in ten, but another choice of orbitals often changes a share by 10 to 60% of itself, and typically moves a centre by 0.1 eV, or by 0.3 for an early metal's d and 0.7 for a metal's p."}, "notes": ["Our DFT code projects the states on free atoms' orbitals, made orthogonal by Löwdin's method, and our own script averages over energy, so counts and shares are approximate.", "A shell's centre is the mean energy of the middle 80% of its filled states, over all its element's atoms, and its marks are the means around their 10% and 90% points. Its count includes its share of the bonds, so a formally empty shell has one too.", "What a shell has below the lowest energy that is counted, as in the 2s bands of N, O and F, is left out, so its count can be short.", "Energies are from the valence-band top, and states are counted down to −12 eV, or −17 for Tl 6s. A shell may have gaps between its marks, so its centre is a mean and needn't be a level. Weight in a distant band can pull a mark far out, and the centre too.", "In reality the 5f states of Pa are much changed by spin–orbit coupling and by correlation, which are left out, so their figures are only a rough guide.", "The shares of the highest filled and the lowest empty state are means over any states that are degenerate with them. Those within 0.3 eV can differ, since a flatter band nearby can outweigh that state.", "The rest of the states lies in shells that aren't named, such as most elements' outer s, or in no orbital, as between the atoms. Most metals' empty p shells aren't projected on, so their neighbours' counts and shares take in part of that weight.", "The d shell of Pa is wide enough to take in part of the neighbours' states, so its weight in the filled states can be too high.", "These states are calculated without spin–orbit coupling, which would split Tl 6p.", "The remaining notes are on the crystal's structure and ground state.", "Few compounds of Pa have been made, so a missing competing phase is likelier than usual.", "Where empty 5f levels set the gap, that in r²SCAN can be far narrower than a hybrid functional's, and we haven't tested it against measurement."], "values": {"filled_shells": {"Tl 6s": {"electrons_per_atom": 1.9, "centre_eV": -1.42, "lower_mark_eV": -4.2, "upper_mark_eV": -0.5}, "Tl 6p": {"electrons_per_atom": 0.3, "centre_eV": -3.41, "lower_mark_eV": -4.3, "upper_mark_eV": -2.0}, "Pa 6d": {"electrons_per_atom": 1.3, "centre_eV": -3.73, "lower_mark_eV": -4.3, "upper_mark_eV": -3.1}, "Pa 5f": {"electrons_per_atom": 1.4, "centre_eV": -2.81, "lower_mark_eV": -3.5, "upper_mark_eV": -1.7}, "F 2p": {"electrons_per_atom": 5.4, "centre_eV": -2.82, "lower_mark_eV": -4.0, "upper_mark_eV": -1.8}}, "shares_within_0.3_eV_of_the_valence_band_top_percent": {"Tl 6s": 57, "F 2p": 38, "Pa 5f": 1, "Pa 6d": 1, "the rest": 3}, "shares_within_0.3_eV_of_the_conduction_band_bottom_percent": {"Pa 5f": 99, "the rest": 1}, "shares_of_the_highest_filled_state_percent": {"Tl 6s": 54, "F 2p": 42, "Pa 5f": 1, "the rest": 3}, "shares_of_the_lowest_empty_state_percent": {"Pa 5f": 99, "the rest": 1}}, "structure": {"cell": {"a": 7.968, "c": 8.156}, "sites": [["Tl", "3a", 0, 0, 0], ["Pa", "3b", 0, 0, 0.5], ["F", "18h", 0.1212, 0.8788, 0.6561]], "relaxed_in": "r²SCAN", "starting_structure": "a calculated one from the Alexandria database"}, "ground_state": {"method": "r²SCAN", "program": "our DFT code", "energy_above_hull_meV_per_atom": 62, "magnetic_order": "none"}, "notes_on_the_results": {"notes": ["The remaining notes are on the crystal's structure and ground state.", "The crystal lies 62 meV per atom above another structure of this formula, one from our own calculations in space group C2/m."]}, "run_times": {"this_property": ["Our DFT code, r²SCAN single point with density of states (8 atoms, 5×5×5 k-mesh, 11×11×11 k-mesh for the density of states): 11 s on 16 vCPUs (Intel Xeon)."]}}